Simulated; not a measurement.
{"formula": "AgTeO2(NO3)", "space_group": "Pbcn", "property": "band gap under pressure", "method": {"name": "r²SCAN, from cells of slightly less and more volume with the shape and atoms relaxed, at 0 K", "program": "dft", "known_error": "In our tests of r²SCAN on nine mostly stiff crystals without moments, the gap's dE/d ln V was on average 1.0 eV from the measured one and its dE/dP 7 meV per GPa, though a soft crystal's error per GPa can be many times that."}, "notes": ["The slopes leave out spin–orbit coupling, which can change them.", "The remaining notes are on the crystal's structure and ground state.", "r²SCAN puts Cu's and Ag's filled d levels too high, so such a compound's gap is typically 0.8 to 1.5 eV too narrow, and can close."], "caution": "Some of these results are doubtful; see the notes after them.", "values": {"gap_slope_with_pressure_meV_per_GPa": -0.5, "gap_slope_with_log_volume_eV": 0.02, "least_direct_gap_slope_with_log_volume_eV": -0.22, "hydrostatic_bulk_modulus_GPa": 48.1}, "structure": {"cell": {"a": 5.561, "b": 14.187, "c": 5.316}, "sites": [["Ag", "4c", 0, 0.1168, 0.25], ["N", "4c", 0, 0.7567, 0.25], ["Te", "4c", 0, 0.4381, 0.25], ["O", "4c", 0, 0.846, 0.25], ["O", "8d", 0.144, 0.2864, 0.6113], ["O", "8d", 0.2056, 0.4772, 0.9369]], "relaxed_in": "r²SCAN", "starting_structure": "a measured one from the Crystallography Open Database"}, "ground_state": {"method": "r²SCAN", "program": "dft", "energy_above_hull_meV_per_atom": 15, "band_gap_eV": 2.46, "band_gap_with_spin_orbit_eV": 2.38, "magnetic_order": "none"}, "notes_on_the_results": {"notes": ["With 2% less and more volume (steps of 0.02 in ln V), and the shape and atoms relaxed, the pressure changes by +1.02 and −0.91 GPa, which is a bulk modulus of 48.1 GPa. Each 1% of volume changes a by 0.28%, b by 0.61% and c by 0.11%.", "The r²SCAN gap changes by 0 meV when squeezed and by +1 meV when stretched, so dE/d ln V is 0.02 eV and dE/dP is −0.5 meV per GPa.", "The least direct gap changes by +6 meV when squeezed and by −3 meV when stretched, so its dE/d ln V is −0.22 eV and its dE/dP is 4.6 meV per GPa. The two sides differ, so that slope is rough.", "A slope of under 1 eV in the volume is within the method's error, so even its sign is unsure."]}, "run_times": {"this_property": ["r²SCAN relaxation in a fixed cell, 6 runs (32 atoms, 100 k-points): from 27 s (1 step) to 49 s (7 steps) on 16 vCPUs (AMD EPYC), summing to 3.7 min.", "r²SCAN single point with band energies, 3 runs (32 atoms, 24 k-points, bands at 51 k-points): 13 to 22 s each on 16 vCPUs (AMD EPYC), summing to 55 s.", "Together these used 74 vCPU-minutes."]}}